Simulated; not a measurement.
{"formula": "YPt4Ga", "space_group": "Cmcm", "property": "Bader charges", "method": {"name": "r²SCAN, with Bader's analysis of the density", "program": "our DFT code", "known_error": "In our tests on over 100 crystals, our DFT code's and VASP's mean charges of an element differed by 0.01 e in the median, and by about 0.3 e at most, in perchlorates, where our DFT code's match a calculation with all the electrons."}, "notes": ["Sites are numbered by element in the order of the structure's list, and are given only where an element's atoms differ by 0.05 e or more.", "A Bader charge is not an oxidation state: in a salt it's usually smaller, and in an alloy it also counts how the atoms share the space.", "Our own script averages the atoms' charges, and gives any maximum of the density on a bond between two like atoms of a non-metal or metalloid to those atoms.", "Electrons between the atoms, as in an electride, count as an atom's unless the density has a maximum there.", "The values leave out spin–orbit coupling."], "structure": {"cell": {"a": 3.895, "b": 15.788, "c": 6.71}, "sites": [["Y", "4c", 0, 0.3989, 0.25], ["Pt", "4a", 0, 0, 0], ["Pt", "4c", 0, 0.5763, 0.25], ["Pt", "8f", 0, 0.1753, 0.0444], ["Ga", "4c", 0, 0.7362, 0.25]], "relaxed_in": "r²SCAN", "starting_structure": "a calculated one from the Alexandria database"}, "values": {"mean_charges_e": {"Y": 1.87, "Pt": -0.66, "Ga": 0.77}, "charges_of_unlike_sites_e": {"Pt1": -0.58, "Pt2": -0.48, "Pt3": -0.79}, "mean_basin_volumes_Å3": {"Y": 13.7, "Pt": 19.7, "Ga": 10.8}}, "ground_state": {"method": "r²SCAN", "program": "our DFT code", "energy_above_hull_meV_per_atom": 64, "magnetic_order": "none"}, "run_times": {"this_property": ["Our DFT code, r²SCAN single point with Bader charges (12 atoms, 480 k-points): 18 s on 16 vCPUs (AMD EPYC)."]}}